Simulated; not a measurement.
{"formula": "Cu2ZrAl", "space_group": "Fm-3m", "property": "vacancy", "of": {"defect": "Al vacancy", "ends_as": "Cu on Al's site beside a vacancy of Cu", "charge": 0}, "method": {"name": "r²SCAN supercell, relaxed in a fixed cell", "program": "dft", "known_error": "In 25 pure metals the vacancy's energy was 0.3 eV from the measured one on average and up to 1.1 eV off; no alloy or metallic compound was checked, and of magnetic compounds only two oxides, whose O vacancies were 0.3 and 0.9 eV too high."}, "notes": ["It is in a supercell of 64 atoms that repeats every 10.7 Å.", "In the compound the chemical potential of Al is at most its element's, and wherever it is lower, the vacancy costs less by as much."], "values": {"formation_energy_with_its_atom_put_in_its_element_eV": 1.3, "the_same_with_no_atom_moved_eV": 3.11, "element_as": "fcc Al (space group Fm-3m)", "change_of_net_moment_muB": 0.0}, "structure": {"cell": {"a": 6.203}, "sites": [["Cu", "8c", 0.25, 0.25, 0.25], ["Zr", "4a", 0, 0, 0], ["Al", "4b", 0.5, 0.5, 0.5]], "relaxed_in": "r²SCAN", "starting_structure": "a calculated one from the Materials Project"}, "ground_state": {"method": "r²SCAN", "program": "dft", "energy_above_hull_meV_per_atom": 8, "magnetic_order": "none"}, "notes_on_the_results": {"notes": ["Relaxing moves the nearest atoms: 8 Cu by between 2.49 Å inwards and 0.32 Å outwards; 6 Zr by 0.07 to 0.22 Å inwards. One Cu atom moves into the empty site and leaves its own, so the defect is an antisite beside a vacancy of Cu. The distances that shorten by 0.4 Å or more, to under 3.6 Å, are 3 Cu–Zr from 5.14 to 2.92 Å, 3 Cu–Cu from 4.39 to 2.63 Å and 1 Cu–Cu from 5.37 to 2.80 Å.", "A learned potential (PET-OMat) gave DFT its first guess. It also pushed the atoms around this vacancy to look for other minima, and the lowest that it reached in that way led DFT to the form that counts. Such a search can miss a still lower one. Also relaxed: the same site from the undistorted crystal, 1.74 eV higher (its largest move is Zr's 0.09 Å). That comparison is only on the relaxation's coarser k-points."]}, "run_times": {"this_property": ["The learned potential PET-OMat, relaxations of a supercell with a vacancy (63 atoms, 1 defect position): 26 s on 16 vCPUs (Intel Xeon).", "r²SCAN relaxation in a fixed cell, 3 runs (3×3×3 k-mesh): from 19 s (63 atoms, 7 steps) to 47 s (64 atoms, 5 steps) on 16 vCPUs (AMD EPYC), summing to 1.8 min.", "r²SCAN single point, 6 runs (63 atoms): from 13 s (3×3×3 k-mesh) to 89 s (6×6×6 k-mesh) on 16 vCPUs (AMD EPYC), summing to 4.4 min.", "r²SCAN single point, 2 runs (4 atoms): 9 s (432 k-points) and 12 s (3,456 k-points) on 4 vCPUs (Intel Xeon).", "Together these used 1.8 vCPU-hours.", "Its runs, timed or not, include those on the perfect crystal, but not any shared ones behind its element's energy."]}}